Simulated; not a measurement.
{"material": "VPt on ZnO(000-1)", "family": "contacts to zinc oxide and gallium oxide", "design": {"semiconductor": "ZnO", "face": "(000-1)", "contact": "VPt"}, "name": "VPt on ZnO(000-1)", "semiconductor": "ZnO", "semiconductor_face": "(000-1)", "contact": "VPt", "contact_structure": "relaxed from COD 1538690", "contact_space_group": "P4/mmm", "spin": "none, so any magnetic order is left out", "terminating_element": null, "segregated_element": null, "method": "Periodic cells of alternating semiconductor and contact, each with two interfaces and its own orientation of the contact, which takes the strain. The learned potential PET-MAD chose each cell's endings and arrangement. Our DFT code then relaxed all but the semiconductor's middle in r²SCAN (PAW, 480 eV). A barrier joins r²SCAN's Fermi level to the bulk's HSE06 band edges through the electrostatic potential in that middle, with spin–orbit coupling in the valence edge. It is the named face's, and the interface energy is the mean of that face's and the opposite one's. The interface energy is against the bulk semiconductor and the strained contact, whose strain energy is the learned potential's, at the chemical potentials given, which are in the middle of any range that is left free, and against the pure element for any added atoms. That with no reservoir has each cell at the potentials that favour it least, of those that the two crystals allow. A relaxation has settled once its forces are under 0.12 eV/Å and the next step promises under 0.03 eV, or once they are under 0.35 eV/Å and two steps have gained under 0.03 eV.", "check_against_measurements": {"summary": "This method failed its comparison with measurements on such contacts. Against published electron barriers of 28 contacts on ZnO and β-Ga₂O₃, it was 0.57 eV off (root mean square), and 0.28 eV too low on average. The difference between two contacts was 0.75 eV off, which is worse than the 0.25 eV of predicting none, as it makes barriers vary with the metal far more than measured ones do. Compounds and interface energies are unchecked. That comparison came before the search was made to favour stoichiometric faces, and a rerun of most of its cases was still worse than predicting none. The calculated gaps of ZnO and β-Ga₂O₃ are only 2.50 and 4.19 eV, against a measured 3.35 (as quoted in Allen's thesis, University of Canterbury, 2008) and 4.88 (as quoted by Mock et al., Physical Review B 96, 245205, 2017), so hole barriers are probably too low. So these values are this method's, and aren't known to be a real contact's.", "properties": {}}, "notes": ["on this polar face the barrier is rough, as the potential's slope in the semiconductor's middle is followed in a straight line to the face", "every interface is clean and at 0 K; the search lets the outer 3 to 4 Å of each crystal mix, which for a reactive metal can take up most or all of the contact, as that may be only 11 Å thick", "the search is short and can miss the lowest arrangement, and the barriers have no image lowering or band bending", "the k-mesh is shifted to leave out the zone's centre, so states at a band's very edge aren't sampled; a negative barrier means that the Fermi level lies in the band, and its size is rough", "VASP supplied the band edges' small steps from the k-mesh to the true extrema, and the spin–orbit shift", "in choosing the cells, any more or less O than a stoichiometric face has was priced at whichever end of the semiconductor's range of chemical potentials favours it least", "the search could add or remove outer atoms, so the element that meets the contact needn't be the one that usually ends this face"], "caution": "Some of these results are doubtful; see the notes after them.", "electron_barrier_eV": 0.56, "hole_barrier_eV": 1.94, "hse06_band_gap_eV": 2.5, "interface_energy_J_per_m2": -0.56, "interface_energy_with_no_reservoir_J_per_m2": 1.65, "values_are": "means over the cells", "cells_without_a_result": 0, "barrier_standard_error_eV": 0.42, "barrier_standard_error_is": "from these cells' scatter", "chemical_potentials_against_the_elements_eV": {"Zn": -1.64, "O": -1.64, "V": -0.62, "Pt": -0.62}, "cells": [{"contact_face": "(001)", "contact_strains_percent": [4.5, 0.5], "area_angstrom2": 45.4, "formula": "O46Pt18V22Zn38", "electron_barrier_eV": 1.4, "hole_barrier_eV": 1.1, "interface_energy_J_per_m2": -1.2, "rough_electron_barrier_at_the_opposite_face_eV": -0.85, "k_mesh": [6, 4, 1], "largest_force_eV_per_angstrom": 0.103, "relaxation_settled": true, "thickest_mixed_layer_angstrom": 0.0, "contact_atoms": 40, "contact_atoms_over_3.6_angstrom_from_the_semiconductors": 18, "structure_from_the_learned_potential": {"lattice_angstrom": [[4.858, 2.805, 0.0], [-6.478, 5.61, 0.0], [1.364, 1.112, 34.568]], "species": ["Pt", "Pt", "Pt", "Pt", "Pt", "Pt", "V", "V", "V", "V", "O", "O", "V", "O", "O", "O", "O", "O", "Zn", "Zn", "Zn", "Zn", "Zn", "O", "O", "O", "O", "Zn", "Zn", "Zn", "Zn", "Zn", "O", "O", "O", "O", "O", "Zn", "Zn", "Zn", "Zn", "Zn", "O", "O", "O", "O", "O", "Zn", "Zn", "Zn", "Zn", "Zn", "O", "O", "O", "O", "O", "Zn", "Zn", "Zn", "Zn", "Zn", "O", "O", "O", "O", "O", "Zn", "Zn", "Zn", "Zn", "Zn", "O", "O", "O", "O", "O", "Zn", "Zn", "Zn", "Zn", "Zn", "O", "O", "O", "O", "O", "Zn", "Zn", "Zn", "O", "O", "O", "O", "O", "V", "V", "V", "V", "V", "Pt", "Pt", "Pt", "Pt", "Pt", "Pt", "V", "V", "V", "V", "V", "V", "Pt", "Pt", "Pt", "Pt", "Pt", "Pt", "V", "V", "V", "V", "V", "V"], "cartesian_positions_angstrom": [[-2.976, 7.342, -12.965], [-1.621, 4.994, -12.966], [-5.387, 5.925, -13.191], [-4.05, 3.614, -13.193], [2.186, 4.104, -12.92], [-0.225, 2.669, -12.918], [-0.327, 0.541, -11.078], [0.293, 5.08, -11.076], [-1.544, 3.369, -10.73], [2.133, 2.617, -10.731], [-1.44, 5.191, -10.013], [-2.715, 7.408, -10.01], [-3.136, 5.693, -10.826], [-3.493, 3.691, -10.19], [1.436, 0.766, -10.191], [3.218, 4.262, -10.035], [0.422, 3.487, -10.038], [-3.264, 5.605, -7.548], [1.596, 0.922, -8.125], [-3.268, 3.739, -8.125], [3.266, 3.768, -8.041], [0.03, 3.76, -8.04], [-1.657, 6.53, -8.228], [-0.024, 5.636, -7.522], [-1.616, 8.391, -7.521], [1.653, 2.788, -7.504], [-1.624, 2.854, -7.504], [-3.24, 5.612, -5.541], [-1.623, 2.823, -5.492], [-0.01, 5.625, -5.518], [0.005, -0.011, -5.518], [1.63, 2.799, -5.494], [1.62, 0.931, -4.926], [-3.246, 3.749, -4.926], [-1.633, 6.541, -4.922], [3.248, 3.75, -4.931], [0.01, 3.75, -4.931], [1.619, 0.935, -2.929], [-3.239, 3.74, -2.929], [-1.619, 6.545, -2.929], [3.239, 3.74, -2.929], [0.0, 3.74, -2.929], [-3.239, 5.61, -2.296], [-1.619, 2.805, -2.296], [0.0, 5.61, -2.296], [0.0, 0.0, -2.296], [1.619, 2.805, -2.296], [-3.239, 5.61, -0.316], [-1.619, 2.805, -0.316], [0.0, 5.61, -0.316], [0.0, 0.0, -0.316], [1.619, 2.805, -0.316], [1.619, 0.935, 0.316], [-3.239, 3.74, 0.316], [-1.619, 6.545, 0.316], [3.239, 3.74, 0.316], [0.0, 3.74, 0.316], [1.619, 0.935, 2.296], [-3.239, 3.74, 2.296], [-1.619, 6.545, 2.296], [3.239, 3.74, 2.296], [0.0, 3.74, 2.296], [-3.239, 5.61, 2.929], [-1.619, 2.805, 2.929], [0.0, 5.61, 2.929], [0.0, 0.0, 2.929], [1.619, 2.805, 2.929], [-3.229, 5.621, 4.922], [-1.642, 2.806, 4.901], [-0.004, 5.615, 4.926], [0.015, -0.019, 4.923], [1.608, 2.78, 4.902], [1.628, 0.932, 5.56], [-3.236, 3.753, 5.542], [-1.62, 6.537, 5.55], [3.226, 3.735, 5.477], [-0.008, 3.721, 5.494], [3.29, 3.665, 7.43], [-0.043, 3.778, 7.458], [-3.292, 3.732, 7.528], [-4.918, 6.506, 7.556], [-1.537, 6.565, 7.585], [0.023, 5.566, 8.09], [-1.644, 8.408, 8.099], [-1.625, 2.769, 8.095], [1.597, 2.814, 8.121], [-3.236, 5.624, 8.201], [1.652, 3.381, 9.906], [-1.747, 2.442, 9.951], [-3.224, 5.718, 10.076], [-0.052, 2.939, 10.878], [-2.419, 4.139, 10.97], [-4.96, 6.026, 11.076], [-0.212, 5.919, 11.097], [-2.653, 7.373, 11.075], [-1.027, 7.485, 11.814], [-0.706, 4.365, 12.054], [0.763, 1.796, 12.107], [1.446, 5.768, 12.109], [3.05, 3.118, 12.169], [-1.301, 2.369, 13.856], [1.126, 3.788, 13.886], [-2.636, 4.715, 14.043], [-0.227, 6.148, 14.082], [-6.419, 5.654, 14.111], [-3.995, 7.082, 14.166], [0.554, 1.972, 15.875], [-0.767, 4.241, 15.868], [-2.113, 6.574, 15.944], [2.997, 3.38, 15.89], [-3.16, 2.85, 15.861], [-4.518, 5.179, 15.942], [-6.431, 5.679, 17.781], [-1.299, 2.4, 17.796], [-2.644, 4.728, 17.825], [-4.0, 7.078, 17.821], [1.131, 3.799, 17.793], [-0.212, 6.126, 17.79], [0.536, 1.968, 19.715], [-0.701, 4.245, 19.739], [-2.038, 6.646, 19.643], [3.029, 3.389, 19.736], [-3.184, 2.792, 19.72], [-4.613, 5.158, 19.694]]}, "structure_relaxed_in_r2scan": {"lattice_angstrom": [[4.858, 2.805, 0.0], [-6.478, 5.61, 0.0], [1.334, 1.072, 34.595]], "species": ["Pt", "Pt", "Pt", "Pt", "Pt", "Pt", "V", "V", "V", "V", "O", "O", "V", "O", "O", "O", "O", "O", "Zn", "Zn", "Zn", "Zn", "Zn", "O", "O", "O", "O", "Zn", "Zn", "Zn", "Zn", "Zn", "O", "O", "O", "O", "O", "Zn", "Zn", "Zn", "Zn", "Zn", "O", "O", "O", "O", "O", "Zn", "Zn", "Zn", "Zn", "Zn", "O", "O", "O", "O", "O", "Zn", "Zn", "Zn", "Zn", "Zn", "O", "O", "O", "O", "O", "Zn", "Zn", "Zn", "Zn", "Zn", "O", "O", "O", "O", "O", "Zn", "Zn", "Zn", "Zn", "Zn", "O", "O", "O", "O", "O", "Zn", "Zn", "Zn", "O", "O", "O", "O", "O", "V", "V", "V", "V", "V", "Pt", "Pt", "Pt", "Pt", "Pt", "Pt", "V", "V", "V", "V", "V", "V", "Pt", "Pt", "Pt", "Pt", "Pt", "Pt", "V", "V", "V", "V", "V", "V"], "cartesian_positions_angstrom": [[-2.934, 7.365, -12.965], [-1.581, 5.006, -12.958], [-5.315, 5.966, -13.173], [-3.981, 3.651, -13.163], [2.253, 4.121, -12.922], [-0.169, 2.709, -12.919], [-0.346, 0.508, -11.106], [0.259, 5.061, -11.1], [-1.544, 3.368, -10.739], [2.135, 2.601, -10.741], [-1.437, 5.177, -9.988], [-2.726, 7.395, -9.994], [-3.142, 5.67, -10.818], [-3.506, 3.697, -10.176], [1.44, 0.73, -10.179], [3.227, 4.251, -10.033], [0.432, 3.481, -10.029], [-3.262, 5.597, -7.539], [1.594, 0.906, -8.147], [-3.275, 3.732, -8.145], [3.267, 3.762, -8.06], [0.034, 3.753, -8.054], [-1.656, 6.522, -8.231], [-0.025, 5.628, -7.51], [-1.616, 8.381, -7.514], [1.655, 2.776, -7.505], [-1.626, 2.848, -7.505], [-3.241, 5.609, -5.55], [-1.624, 2.82, -5.508], [-0.01, 5.622, -5.523], [0.005, -0.015, -5.526], [1.631, 2.792, -5.508], [1.62, 0.925, -4.916], [-3.246, 3.745, -4.916], [-1.632, 6.537, -4.913], [3.247, 3.746, -4.924], [0.01, 3.744, -4.924], [1.619, 0.935, -2.929], [-3.239, 3.74, -2.929], [-1.619, 6.545, -2.929], [3.239, 3.74, -2.929], [0.0, 3.74, -2.929], [-3.239, 5.61, -2.296], [-1.619, 2.805, -2.296], [0.0, 5.61, -2.296], [0.0, 0.0, -2.296], [1.619, 2.805, -2.296], [-3.239, 5.61, -0.316], [-1.619, 2.805, -0.316], [0.0, 5.61, -0.316], [0.0, 0.0, -0.316], [1.619, 2.805, -0.316], [1.619, 0.935, 0.316], [-3.239, 3.74, 0.316], [-1.619, 6.545, 0.316], [3.239, 3.74, 0.316], [0.0, 3.74, 0.316], [1.619, 0.935, 2.296], [-3.239, 3.74, 2.296], [-1.619, 6.545, 2.296], [3.239, 3.74, 2.296], [0.0, 3.74, 2.296], [-3.239, 5.61, 2.929], [-1.619, 2.805, 2.929], [0.0, 5.61, 2.929], [0.0, 0.0, 2.929], [1.619, 2.805, 2.929], [-3.231, 5.62, 4.922], [-1.64, 2.816, 4.905], [0.003, 5.617, 4.933], [0.014, -0.008, 4.925], [1.605, 2.786, 4.908], [1.63, 0.934, 5.556], [-3.235, 3.757, 5.552], [-1.62, 6.543, 5.53], [3.225, 3.742, 5.471], [-0.009, 3.726, 5.505], [3.282, 3.681, 7.426], [-0.052, 3.79, 7.481], [-3.288, 3.735, 7.55], [-4.905, 6.501, 7.557], [-1.543, 6.582, 7.557], [0.007, 5.588, 8.082], [-1.645, 8.42, 8.086], [-1.63, 2.771, 8.123], [1.589, 2.812, 8.104], [-3.22, 5.63, 8.211], [1.714, 3.249, 9.921], [-1.729, 2.373, 9.975], [-3.067, 5.798, 10.075], [-0.047, 2.914, 10.922], [-2.406, 4.106, 10.948], [-4.848, 6.061, 11.077], [-0.218, 5.811, 11.137], [-2.448, 7.36, 11.116], [-0.744, 7.459, 11.823], [-0.736, 4.299, 12.088], [0.948, 1.882, 12.114], [1.494, 5.902, 12.177], [3.094, 3.011, 12.138], [-1.258, 2.354, 13.898], [1.163, 3.823, 13.892], [-2.598, 4.715, 14.098], [-0.188, 6.146, 14.157], [-6.362, 5.664, 14.092], [-3.93, 7.084, 14.186], [0.625, 1.935, 15.89], [-0.715, 4.228, 15.88], [-2.065, 6.6, 15.98], [3.073, 3.349, 15.911], [-3.11, 2.838, 15.885], [-4.487, 5.209, 15.979], [-6.385, 5.685, 17.824], [-1.258, 2.398, 17.818], [-2.598, 4.724, 17.854], [-3.954, 7.079, 17.879], [1.177, 3.792, 17.805], [-0.161, 6.117, 17.828], [0.569, 1.966, 19.756], [-0.668, 4.238, 19.776], [-1.959, 6.658, 19.661], [3.065, 3.39, 19.774], [-3.148, 2.786, 19.757], [-4.564, 5.143, 19.742]]}}, {"contact_face": "(100)", "contact_strains_percent": [4.5, -2.7], "area_angstrom2": 63.6, "formula": "O62Pt30V37Zn56", "electron_barrier_eV": 0.19, "hole_barrier_eV": 2.31, "interface_energy_J_per_m2": 0.19, "rough_electron_barrier_at_the_opposite_face_eV": -0.9, "depth_of_the_deepest_atom_whose_bonding_differs_from_the_bulks_angstrom": 5.4, "k_mesh": [6, 2, 1], "largest_force_eV_per_angstrom": 0.112, "relaxation_settled": true, "thickest_mixed_layer_angstrom": 2.4, "contact_atoms": 67, "contact_atoms_over_3.6_angstrom_from_the_semiconductors": 41, "structure_from_the_learned_potential": {"lattice_angstrom": [[4.858, 2.805, 0.0], [-8.097, 8.415, 0.0], [1.474, -0.088, 37.192]], "species": ["V", "V", "V", "V", "V", "V", "Pt", "Pt", "Pt", "Pt", "Pt", "Pt", "V", "V", "V", "V", "V", "V", "O", "O", "V", "O", "O", "O", "O", "O", "Zn", "Zn", "Zn", "Zn", "Zn", "Zn", "Zn", "O", "O", "O", "O", "O", "O", "Zn", "Zn", "Zn", "Zn", "Zn", "Zn", "Zn", "O", "O", "O", "O", "O", "O", "O", "Zn", "Zn", "Zn", "Zn", "Zn", "Zn", "Zn", "O", "O", "O", "O", "O", "O", "O", "Zn", "Zn", "Zn", "Zn", "Zn", "Zn", "Zn", "O", "O", "O", "O", "O", "O", "O", "Zn", "Zn", "Zn", "Zn", "Zn", "Zn", "Zn", "O", "O", "O", "O", "O", "O", "O", "Zn", "Zn", "Zn", "Zn", "Zn", "Zn", "Zn", "O", "O", "O", "O", "O", "O", "O", "Zn", "Zn", "Zn", "Zn", "Zn", "Zn", "Zn", "O", "O", "O", "O", "O", "O", "O", "Zn", "Zn", "Zn", "Zn", "Zn", "O", "O", "V", "O", "O", "O", "O", "O", "Zn", "V", "V", "V", "V", "V", "Zn", "Pt", "Pt", "Pt", "Pt", "Pt", "Pt", "V", "V", "V", "V", "V", "V", "Pt", "Pt", "Pt", "Pt", "Pt", "Pt", "V", "V", "V", "V", "V", "V", "Pt", "Pt", "Pt", "Pt", "Pt", "Pt", "V", "V", "V", "V", "V", "V", "Pt", "Pt", "Pt", "Pt", "Pt", "Pt"], "cartesian_positions_angstrom": [[-0.624, 1.809, -13.967], [-1.982, 9.77, -13.965], [1.809, 3.206, -13.951], [-4.414, 8.374, -13.95], [-0.09, 6.493, -13.916], [-2.516, 5.085, -13.911], [-0.373, 4.195, -12.593], [-4.653, 5.994, -12.59], [2.092, 5.512, -12.576], [-2.278, 7.472, -12.571], [-4.135, 10.704, -12.586], [-6.576, 9.293, -12.513], [-2.536, 5.076, -11.303], [-0.109, 6.482, -11.302], [-4.457, 8.331, -11.241], [1.752, 3.195, -11.236], [-1.907, 9.734, -11.248], [-0.623, 1.901, -11.248], [-1.372, 5.867, -10.057], [-3.704, 4.293, -10.058], [4.081, 2.365, -10.13], [-5.493, 7.417, -9.957], [0.437, 2.762, -9.956], [-3.182, 9.043, -9.944], [2.998, 3.96, -9.942], [4.823, 2.794, -8.193], [0.047, 3.702, -8.229], [-4.876, 6.618, -8.225], [-1.558, 6.472, -8.184], [-3.277, 3.841, -8.182], [1.67, 0.974, -8.307], [-3.175, 9.211, -7.933], [3.144, 3.88, -7.933], [-3.266, 5.724, -7.557], [0.078, 5.541, -7.558], [-1.514, 8.336, -7.528], [-1.64, 2.948, -7.528], [1.64, 2.754, -7.469], [-4.901, 8.47, -7.466], [-4.879, 8.4, -5.502], [-3.241, 5.636, -5.562], [-1.564, 8.368, -5.522], [-1.634, 2.883, -5.521], [0.018, 5.601, -5.562], [-0.014, -0.004, -5.35], [1.594, 2.802, -5.503], [1.602, 0.931, -4.924], [-4.855, 6.551, -4.915], [-3.219, 9.337, -4.976], [-3.258, 3.771, -4.931], [-1.606, 6.52, -4.931], [3.235, 3.772, -4.975], [0.004, 3.747, -4.914], [1.619, 0.935, -2.929], [-4.858, 6.545, -2.929], [-3.239, 9.35, -2.929], [-3.239, 3.74, -2.929], [-1.619, 6.545, -2.929], [3.239, 3.74, -2.929], [0.0, 3.74, -2.929], [-4.858, 8.415, -2.296], [-3.239, 5.61, -2.296], [-1.619, 8.415, -2.296], [-1.619, 2.805, -2.296], [0.0, 5.61, -2.296], [0.0, 0.0, -2.296], [1.619, 2.805, -2.296], [-4.858, 8.415, -0.316], [-3.239, 5.61, -0.316], [-1.619, 8.415, -0.316], [-1.619, 2.805, -0.316], [0.0, 5.61, -0.316], [0.0, 0.0, -0.316], [1.619, 2.805, -0.316], [1.619, 0.935, 0.316], [-4.858, 6.545, 0.316], [-3.239, 9.35, 0.316], [-3.239, 3.74, 0.316], [-1.619, 6.545, 0.316], [3.239, 3.74, 0.316], [0.0, 3.74, 0.316], [1.619, 0.935, 2.296], [-4.858, 6.545, 2.296], [-3.239, 9.35, 2.296], [-3.239, 3.74, 2.296], [-1.619, 6.545, 2.296], [3.239, 3.74, 2.296], [0.0, 3.74, 2.296], [-4.858, 8.415, 2.929], [-3.239, 5.61, 2.929], [-1.619, 8.415, 2.929], [-1.619, 2.805, 2.929], [0.0, 5.61, 2.929], [0.0, 0.0, 2.929], [1.619, 2.805, 2.929], [-4.868, 8.407, 4.878], [-3.235, 5.592, 4.897], [-1.619, 8.393, 4.898], [-1.619, 2.812, 4.905], [0.016, 5.612, 4.895], [-0.012, -0.011, 4.882], [1.614, 2.817, 4.909], [1.611, 0.923, 5.521], [-4.858, 6.544, 5.531], [-3.247, 9.335, 5.53], [-3.241, 3.741, 5.581], [-1.615, 6.526, 5.567], [3.25, 3.737, 5.533], [-0.002, 3.757, 5.565], [-3.289, 9.326, 7.468], [1.583, 0.9, 7.46], [-4.854, 6.555, 7.473], [3.281, 3.801, 7.501], [-1.615, 6.485, 7.517], [-3.165, 3.711, 7.561], [-0.059, 3.732, 7.538], [-1.606, 2.785, 8.186], [1.641, 2.794, 8.012], [-1.631, 8.403, 8.062], [-3.278, 5.613, 8.189], [-3.235, 11.161, 8.204], [-4.9, 8.417, 8.212], [0.051, 5.656, 8.32], [1.631, 2.833, 9.901], [-1.624, 8.341, 9.963], [-3.362, 5.607, 10.14], [-3.193, 11.039, 10.137], [-4.991, 8.512, 10.152], [-0.035, 3.779, 10.322], [-1.6, 6.416, 10.392], [-0.085, 5.518, 10.286], [-3.341, 3.664, 10.67], [-4.995, 6.596, 10.752], [1.45, 1.064, 10.789], [-3.221, 9.115, 10.808], [3.249, 3.5, 10.799], [-1.485, 2.71, 11.086], [1.178, 6.335, 12.548], [-5.45, 6.766, 12.595], [-2.871, 8.395, 12.607], [1.026, 1.686, 12.598], [3.131, 3.003, 12.628], [-1.094, 5.036, 12.712], [-1.319, 2.626, 13.669], [-3.264, 5.953, 13.743], [1.156, 4.056, 13.75], [-7.526, 7.838, 13.782], [-5.047, 9.13, 13.785], [-0.781, 7.379, 13.79], [-2.917, 8.272, 15.235], [0.863, 1.74, 15.216], [3.261, 3.148, 15.227], [-5.358, 6.839, 15.249], [1.385, 6.397, 15.266], [-1.048, 4.995, 15.296], [-3.191, 5.926, 16.517], [-5.082, 9.206, 16.531], [1.11, 4.073, 16.513], [-0.77, 7.322, 16.533], [-2.659, 10.618, 16.525], [-1.306, 2.669, 16.481], [-2.929, 8.275, 17.854], [3.279, 3.131, 17.837], [1.393, 6.4, 17.843], [-5.361, 6.872, 17.852], [0.851, 1.73, 17.838], [-1.039, 4.996, 17.865], [-3.2, 5.938, 19.212], [-5.089, 9.212, 19.219], [1.126, 4.06, 19.206], [-0.769, 7.339, 19.218], [-2.66, 10.614, 19.208], [-1.305, 2.655, 19.2], [-2.93, 8.273, 20.571], [3.277, 3.132, 20.573], [1.389, 6.403, 20.566], [-5.36, 6.87, 20.57], [0.847, 1.729, 20.572], [-1.04, 4.998, 20.554], [-3.201, 5.937, 21.888], [-5.092, 9.207, 21.913], [1.119, 4.065, 21.885], [-0.769, 7.332, 21.898], [-2.661, 10.61, 21.891], [-1.314, 2.669, 21.89]]}, "structure_relaxed_in_r2scan": {"lattice_angstrom": [[4.858, 2.805, 0.0], [-8.097, 8.415, 0.0], [1.524, -0.061, 37.267]], "species": ["V", "V", "V", "V", "V", "V", "Pt", "Pt", "Pt", "Pt", "Pt", "Pt", "V", "V", "V", "V", "V", "V", "O", "O", "V", "O", "O", "O", "O", "O", "Zn", "Zn", "Zn", "Zn", "Zn", "Zn", "Zn", "O", "O", "O", "O", "O", "O", "Zn", "Zn", "Zn", "Zn", "Zn", "Zn", "Zn", "O", "O", "O", "O", "O", "O", "O", "Zn", "Zn", "Zn", "Zn", "Zn", "Zn", "Zn", "O", "O", "O", "O", "O", "O", "O", "Zn", "Zn", "Zn", "Zn", "Zn", "Zn", "Zn", "O", "O", "O", "O", "O", "O", "O", "Zn", "Zn", "Zn", "Zn", "Zn", "Zn", "Zn", "O", "O", "O", "O", "O", "O", "O", "Zn", "Zn", "Zn", "Zn", "Zn", "Zn", "Zn", "O", "O", "O", "O", "O", "O", "O", "Zn", "Zn", "Zn", "Zn", "Zn", "Zn", "Zn", "O", "O", "O", "O", "O", "O", "O", "Zn", "Zn", "Zn", "Zn", "Zn", "O", "O", "V", "O", "O", "O", "O", "O", "Zn", "V", "V", "V", "V", "V", "Zn", "Pt", "Pt", "Pt", "Pt", "Pt", "Pt", "V", "V", "V", "V", "V", "V", "Pt", "Pt", "Pt", "Pt", "Pt", "Pt", "V", "V", "V", "V", "V", "V", "Pt", "Pt", "Pt", "Pt", "Pt", "Pt", "V", "V", "V", "V", "V", "V", "Pt", "Pt", "Pt", "Pt", "Pt", "Pt"], "cartesian_positions_angstrom": [[-0.674, 1.788, -13.977], [-2.024, 9.733, -13.975], [1.767, 3.173, -13.943], [-4.459, 8.352, -13.935], [-0.128, 6.467, -13.938], [-2.554, 5.061, -13.945], [-0.4, 4.18, -12.632], [-4.674, 5.971, -12.629], [2.047, 5.506, -12.594], [-2.3, 7.424, -12.586], [-4.201, 10.656, -12.625], [-6.648, 9.248, -12.52], [-2.555, 5.066, -11.308], [-0.122, 6.461, -11.309], [-4.464, 8.31, -11.243], [1.735, 3.188, -11.234], [-1.89, 9.697, -11.256], [-0.639, 1.928, -11.251], [-1.367, 5.811, -10.075], [-3.739, 4.315, -10.077], [4.174, 2.427, -10.122], [-5.478, 7.374, -9.955], [0.416, 2.787, -9.948], [-3.191, 9.064, -9.969], [3.006, 3.949, -9.96], [4.854, 2.81, -8.245], [0.056, 3.697, -8.223], [-4.874, 6.622, -8.223], [-1.559, 6.463, -8.204], [-3.281, 3.838, -8.201], [1.721, 1.004, -8.412], [-3.165, 9.213, -7.95], [3.153, 3.884, -7.942], [-3.265, 5.717, -7.563], [0.076, 5.542, -7.561], [-1.513, 8.327, -7.534], [-1.643, 2.952, -7.529], [1.657, 2.751, -7.477], [-4.894, 8.483, -7.483], [-4.88, 8.404, -5.526], [-3.238, 5.638, -5.571], [-1.557, 8.367, -5.533], [-1.631, 2.889, -5.529], [0.022, 5.602, -5.57], [-0.008, -0.002, -5.326], [1.597, 2.796, -5.521], [1.608, 0.931, -4.912], [-4.852, 6.554, -4.908], [-3.214, 9.338, -4.969], [-3.257, 3.774, -4.922], [-1.602, 6.517, -4.923], [3.24, 3.773, -4.968], [0.009, 3.747, -4.907], [1.619, 0.935, -2.929], [-4.858, 6.545, -2.929], [-3.239, 9.35, -2.929], [-3.239, 3.74, -2.929], [-1.619, 6.545, -2.929], [3.239, 3.74, -2.929], [0.0, 3.74, -2.929], [-4.858, 8.415, -2.296], [-3.239, 5.61, -2.296], [-1.619, 8.415, -2.296], [-1.619, 2.805, -2.296], [0.0, 5.61, -2.296], [0.0, 0.0, -2.296], [1.619, 2.805, -2.296], [-4.858, 8.415, -0.316], [-3.239, 5.61, -0.316], [-1.619, 8.415, -0.316], [-1.619, 2.805, -0.316], [0.0, 5.61, -0.316], [0.0, 0.0, -0.316], [1.619, 2.805, -0.316], [1.619, 0.935, 0.316], [-4.858, 6.545, 0.316], [-3.239, 9.35, 0.316], [-3.239, 3.74, 0.316], [-1.619, 6.545, 0.316], [3.239, 3.74, 0.316], [0.0, 3.74, 0.316], [1.619, 0.935, 2.296], [-4.858, 6.545, 2.296], [-3.239, 9.35, 2.296], [-3.239, 3.74, 2.296], [-1.619, 6.545, 2.296], [3.239, 3.74, 2.296], [0.0, 3.74, 2.296], [-4.858, 8.415, 2.929], [-3.239, 5.61, 2.929], [-1.619, 8.415, 2.929], [-1.619, 2.805, 2.929], [0.0, 5.61, 2.929], [0.0, 0.0, 2.929], [1.619, 2.805, 2.929], [-4.87, 8.408, 4.878], [-3.235, 5.588, 4.902], [-1.619, 8.388, 4.907], [-1.625, 2.817, 4.921], [0.011, 5.609, 4.907], [-0.011, -0.009, 4.881], [1.608, 2.817, 4.914], [1.61, 0.92, 5.512], [-4.857, 6.546, 5.517], [-3.251, 9.336, 5.512], [-3.25, 3.742, 5.573], [-1.624, 6.524, 5.561], [3.251, 3.731, 5.51], [-0.002, 3.753, 5.552], [-3.294, 9.332, 7.453], [1.585, 0.902, 7.455], [-4.844, 6.558, 7.465], [3.283, 3.794, 7.484], [-1.623, 6.47, 7.527], [-3.207, 3.701, 7.579], [-0.062, 3.746, 7.548], [-1.619, 2.78, 8.121], [1.651, 2.786, 7.996], [-1.636, 8.415, 8.012], [-3.298, 5.612, 8.207], [-3.229, 11.162, 8.194], [-4.896, 8.422, 8.203], [0.016, 5.633, 8.279], [1.653, 2.863, 9.886], [-1.597, 8.374, 9.907], [-3.347, 5.607, 10.179], [-3.17, 11.045, 10.126], [-4.976, 8.543, 10.143], [-0.021, 3.751, 10.302], [-1.608, 6.482, 10.361], [-0.125, 5.507, 10.33], [-3.369, 3.657, 10.671], [-5.008, 6.634, 10.76], [1.456, 1.087, 10.777], [-3.191, 9.109, 10.787], [3.277, 3.479, 10.811], [-1.46, 2.737, 11.183], [1.101, 6.292, 12.559], [-5.462, 6.782, 12.597], [-2.861, 8.416, 12.605], [1.056, 1.681, 12.6], [3.152, 3.005, 12.629], [-1.167, 5.012, 12.711], [-1.291, 2.61, 13.733], [-3.27, 5.974, 13.796], [1.167, 4.054, 13.805], [-7.537, 7.855, 13.827], [-5.037, 9.124, 13.835], [-0.784, 7.384, 13.837], [-2.928, 8.266, 15.244], [0.859, 1.732, 15.223], [3.275, 3.15, 15.242], [-5.353, 6.845, 15.264], [1.391, 6.404, 15.258], [-1.028, 5.006, 15.32], [-3.195, 5.932, 16.563], [-5.089, 9.218, 16.575], [1.118, 4.07, 16.561], [-0.768, 7.325, 16.58], [-2.649, 10.601, 16.568], [-1.305, 2.665, 16.52], [-2.93, 8.281, 17.881], [3.288, 3.13, 17.862], [1.398, 6.4, 17.857], [-5.354, 6.875, 17.872], [0.854, 1.721, 17.863], [-1.036, 4.995, 17.88], [-3.197, 5.939, 19.255], [-5.086, 9.21, 19.273], [1.128, 4.06, 19.249], [-0.77, 7.346, 19.263], [-2.658, 10.614, 19.26], [-1.3, 2.648, 19.236], [-2.929, 8.269, 20.645], [3.277, 3.126, 20.653], [1.395, 6.404, 20.62], [-5.352, 6.869, 20.655], [0.856, 1.732, 20.647], [-1.034, 4.998, 20.629], [-3.193, 5.936, 21.93], [-5.087, 9.202, 21.973], [1.125, 4.064, 21.926], [-0.763, 7.331, 21.947], [-2.658, 10.611, 21.942], [-1.31, 2.668, 21.934]]}}, {"contact_face": "(001)", "contact_strains_percent": [5.5, 4.5], "area_angstrom2": 63.6, "formula": "O64Pt24V30Zn56", "electron_barrier_eV": 0.1, "hole_barrier_eV": 2.4, "interface_energy_J_per_m2": -0.67, "rough_electron_barrier_at_the_opposite_face_eV": -0.92, "depth_of_the_deepest_atom_whose_bonding_differs_from_the_bulks_angstrom": 5.5, "k_mesh": [6, 2, 1], "largest_force_eV_per_angstrom": 0.184, "relaxation_settled": false, "thickest_mixed_layer_angstrom": 0.3, "contact_atoms": 54, "contact_atoms_over_3.6_angstrom_from_the_semiconductors": 24, "structure_from_the_learned_potential": {"lattice_angstrom": [[4.858, 2.805, 0.0], [-8.097, 8.415, 0.0], [3.545, -2.81, 34.721]], "species": ["Pt", "Pt", "Pt", "Pt", "Pt", "Pt", "Pt", "Pt", "V", "V", "V", "V", "V", "V", "V", "O", "O", "O", "O", "O", "O", "O", "O", "O", "Zn", "Zn", "Zn", "Zn", "Zn", "Zn", "O", "O", "O", "O", "O", "O", "Zn", "Zn", "Zn", "Zn", "Zn", "Zn", "Zn", "Zn", "O", "O", "O", "O", "O", "O", "O", "Zn", "Zn", "Zn", "Zn", "Zn", "Zn", "Zn", "O", "O", "O", "O", "O", "O", "O", "Zn", "Zn", "Zn", "Zn", "Zn", "Zn", "Zn", "O", "O", "O", "O", "O", "O", "O", "Zn", "Zn", "Zn", "Zn", "Zn", "Zn", "Zn", "O", "O", "O", "O", "O", "O", "O", "Zn", "Zn", "Zn", "Zn", "Zn", "Zn", "Zn", "O", "O", "O", "O", "O", "O", "O", "Zn", "Zn", "Zn", "Zn", "Zn", "Zn", "Zn", "O", "O", "O", "O", "O", "O", "O", "Zn", "Zn", "Zn", "Zn", "Zn", "Zn", "O", "O", "O", "O", "O", "O", "O", "V", "V", "V", "V", "V", "V", "Zn", "V", "Pt", "Pt", "Pt", "Pt", "Pt", "Pt", "Pt", "Pt", "V", "V", "V", "V", "V", "V", "V", "V", "Pt", "Pt", "Pt", "Pt", "Pt", "Pt", "Pt", "Pt", "V", "V", "V", "V", "V", "V", "V", "V"], "cartesian_positions_angstrom": [[1.414, 5.428, -13.047], [-3.913, 8.96, -13.362], [-2.442, 6.49, -13.103], [-0.008, 7.892, -12.995], [-1.034, 4.113, -13.056], [0.365, 1.687, -13.067], [2.804, 3.056, -13.13], [-6.323, 7.55, -13.131], [-1.405, 2.442, -11.122], [-2.966, 4.311, -11.03], [-5.097, 8.633, -11.081], [-7.697, 8.449, -10.98], [-0.095, 5.213, -10.85], [1.748, 3.345, -10.812], [-1.579, 9.251, -10.751], [0.088, 7.05, -10.511], [-3.446, 9.526, -10.285], [1.764, 5.318, -10.017], [1.718, 1.302, -10.174], [-4.795, 7.109, -10.146], [-1.891, 5.348, -10.067], [-0.065, 3.422, -10.032], [3.595, 3.578, -10.064], [-1.634, 8.413, -8.573], [-1.656, 6.483, -8.408], [-3.299, 9.374, -8.235], [-4.806, 6.552, -8.218], [3.286, 3.752, -8.095], [-0.02, 3.726, -8.036], [1.643, 0.978, -8.137], [-0.072, 5.628, -7.556], [1.649, 2.833, -7.5], [-8.03, 8.396, -7.527], [-4.848, 8.417, -7.532], [-1.633, 2.796, -7.464], [-3.259, 5.582, -7.581], [-3.257, 3.672, -8.121], [-4.864, 8.432, -5.552], [-3.235, 5.592, -5.596], [-1.612, 8.416, -5.272], [-1.63, 2.81, -5.477], [-0.01, 5.613, -5.558], [0.013, 0.019, -5.534], [1.625, 2.815, -5.501], [1.631, 0.938, -4.925], [-4.843, 6.552, -4.96], [-3.237, 9.355, -4.949], [-3.264, 3.752, -4.933], [-1.639, 6.541, -4.954], [3.254, 3.738, -4.921], [0.002, 3.758, -4.929], [1.619, 0.935, -2.929], [-4.858, 6.545, -2.929], [-3.239, 9.35, -2.929], [-3.239, 3.74, -2.929], [-1.619, 6.545, -2.929], [3.239, 3.74, -2.929], [0.0, 3.74, -2.929], [-4.858, 8.415, -2.296], [-3.239, 5.61, -2.296], [-1.619, 8.415, -2.296], [-1.619, 2.805, -2.296], [0.0, 5.61, -2.296], [0.0, 0.0, -2.296], [1.619, 2.805, -2.296], [-4.858, 8.415, -0.316], [-3.239, 5.61, -0.316], [-1.619, 8.415, -0.316], [-1.619, 2.805, -0.316], [0.0, 5.61, -0.316], [0.0, 0.0, -0.316], [1.619, 2.805, -0.316], [1.619, 0.935, 0.316], [-4.858, 6.545, 0.316], [-3.239, 9.35, 0.316], [-3.239, 3.74, 0.316], [-1.619, 6.545, 0.316], [3.239, 3.74, 0.316], [0.0, 3.74, 0.316], [1.619, 0.935, 2.296], [-4.858, 6.545, 2.296], [-3.239, 9.35, 2.296], [-3.239, 3.74, 2.296], [-1.619, 6.545, 2.296], [3.239, 3.74, 2.296], [0.0, 3.74, 2.296], [-4.858, 8.415, 2.929], [-3.239, 5.61, 2.929], [-1.619, 8.415, 2.929], [-1.619, 2.805, 2.929], [0.0, 5.61, 2.929], [0.0, 0.0, 2.929], [1.619, 2.805, 2.929], [-4.868, 8.415, 4.887], [-3.232, 5.591, 4.898], [-1.634, 8.398, 4.893], [-1.612, 2.786, 4.908], [0.001, 5.605, 4.894], [-0.02, 0.013, 4.898], [1.637, 2.816, 4.913], [1.615, 0.924, 5.519], [-4.862, 6.535, 5.509], [-3.245, 9.349, 5.531], [-3.239, 3.729, 5.561], [-1.62, 6.534, 5.562], [3.248, 3.744, 5.598], [-0.003, 3.747, 5.53], [-4.896, 6.556, 7.441], [-3.272, 9.388, 7.471], [1.58, 1.007, 7.475], [-1.595, 6.49, 7.514], [-3.219, 3.677, 7.513], [0.074, 3.701, 7.492], [3.2, 3.723, 7.613], [1.621, 2.788, 8.139], [-1.643, 8.398, 8.111], [-4.862, 8.407, 8.128], [-3.284, 5.598, 8.117], [-8.082, 8.408, 8.218], [-1.579, 2.827, 8.19], [0.014, 5.599, 8.235], [-5.183, 8.606, 9.997], [-1.843, 8.393, 9.997], [-3.528, 5.585, 9.982], [-7.609, 8.399, 10.09], [-1.291, 3.114, 10.092], [0.05, 5.162, 10.13], [-3.417, 9.345, 10.707], [-2.153, 6.65, 10.814], [2.048, 4.78, 10.841], [-5.218, 6.418, 11.026], [-0.252, 1.568, 11.106], [0.723, 6.896, 11.067], [2.66, 2.209, 11.625], [1.133, 1.549, 12.4], [3.089, 3.887, 12.14], [-4.216, 9.334, 12.423], [-5.975, 7.699, 12.382], [1.531, 5.709, 12.419], [-4.805, 5.185, 12.48], [-0.827, 4.195, 12.425], [-2.047, 6.738, 12.578], [-8.017, 8.3, 14.12], [1.158, 3.694, 14.144], [-4.136, 7.227, 14.149], [-2.763, 4.786, 14.219], [-1.802, 8.687, 14.189], [-0.286, 6.122, 14.357], [-1.335, 2.348, 14.281], [-5.586, 9.668, 14.752], [-3.464, 9.082, 16.112], [2.999, 3.399, 16.1], [1.61, 5.679, 16.168], [-4.636, 5.19, 16.136], [-6.125, 7.552, 16.11], [0.413, 1.907, 16.108], [-0.844, 4.299, 16.181], [-2.179, 6.624, 16.184], [-4.163, 7.225, 17.926], [-5.581, 9.674, 17.796], [1.096, 3.715, 17.99], [-0.306, 6.166, 18.174], [-1.719, 8.611, 18.026], [-8.006, 8.278, 17.892], [-1.326, 2.316, 18.018], [-2.743, 4.768, 18.057], [-3.749, 9.224, 19.791], [3.05, 3.167, 19.843], [1.741, 5.517, 19.898], [-4.644, 5.468, 19.878], [-6.082, 7.86, 19.809], [0.643, 1.705, 19.852], [-0.796, 4.011, 19.941], [-2.381, 6.779, 19.868]]}, "structure_relaxed_in_r2scan": {"lattice_angstrom": [[4.858, 2.805, 0.0], [-8.097, 8.415, 0.0], [3.265, -2.705, 34.679]], "species": ["Pt", "Pt", "Pt", "Pt", "Pt", "Pt", "Pt", "Pt", "V", "V", "V", "V", "V", "V", "V", "O", "O", "O", "O", "O", "O", "O", "O", "O", "Zn", "Zn", "Zn", "Zn", "Zn", "Zn", "O", "O", "O", "O", "O", "O", "Zn", "Zn", "Zn", "Zn", "Zn", "Zn", "Zn", "Zn", "O", "O", "O", "O", "O", "O", "O", "Zn", "Zn", "Zn", "Zn", "Zn", "Zn", "Zn", "O", "O", "O", "O", "O", "O", "O", "Zn", "Zn", "Zn", "Zn", "Zn", "Zn", "Zn", "O", "O", "O", "O", "O", "O", "O", "Zn", "Zn", "Zn", "Zn", "Zn", "Zn", "Zn", "O", "O", "O", "O", "O", "O", "O", "Zn", "Zn", "Zn", "Zn", "Zn", "Zn", "Zn", "O", "O", "O", "O", "O", "O", "O", "Zn", "Zn", "Zn", "Zn", "Zn", "Zn", "Zn", "O", "O", "O", "O", "O", "O", "O", "Zn", "Zn", "Zn", "Zn", "Zn", "Zn", "O", "O", "O", "O", "O", "O", "O", "V", "V", "V", "V", "V", "V", "Zn", "V", "Pt", "Pt", "Pt", "Pt", "Pt", "Pt", "Pt", "Pt", "V", "V", "V", "V", "V", "V", "V", "V", "Pt", "Pt", "Pt", "Pt", "Pt", "Pt", "Pt", "Pt", "V", "V", "V", "V", "V", "V", "V", "V"], "cartesian_positions_angstrom": [[1.656, 5.286, -13.076], [-3.66, 8.926, -13.168], [-2.314, 6.463, -13.224], [0.05, 7.901, -13.015], [-0.826, 4.048, -13.24], [0.608, 1.639, -13.095], [3.107, 2.943, -13.073], [-6.15, 7.598, -13.076], [-1.368, 2.486, -11.192], [-2.813, 4.474, -11.212], [-5.124, 8.709, -11.022], [-7.783, 8.465, -10.953], [0.058, 5.311, -11.016], [1.825, 3.42, -10.865], [-1.79, 9.265, -10.766], [0.209, 7.207, -10.857], [-3.55, 9.612, -10.12], [1.848, 5.562, -10.081], [1.65, 1.299, -10.102], [-4.952, 7.17, -10.17], [-1.739, 5.455, -10.196], [0.044, 3.546, -10.101], [3.568, 3.678, -10.01], [-1.665, 8.383, -8.662], [-1.652, 6.45, -8.451], [-3.288, 9.333, -8.11], [-4.835, 6.518, -8.266], [3.312, 3.734, -8.055], [0.006, 3.719, -8.111], [1.654, 0.974, -8.106], [-0.048, 5.63, -7.6], [1.657, 2.834, -7.489], [-8.015, 8.379, -7.484], [-4.862, 8.361, -7.508], [-1.593, 2.799, -7.474], [-3.263, 5.556, -7.652], [-3.217, 3.64, -8.179], [-4.874, 8.404, -5.534], [-3.237, 5.579, -5.647], [-1.616, 8.395, -5.286], [-1.62, 2.82, -5.491], [-0.004, 5.613, -5.599], [0.018, 0.018, -5.505], [1.625, 2.824, -5.5], [1.637, 0.945, -4.906], [-4.842, 6.522, -4.951], [-3.238, 9.34, -4.939], [-3.263, 3.748, -4.934], [-1.643, 6.521, -4.957], [3.257, 3.746, -4.909], [0.004, 3.766, -4.918], [1.619, 0.935, -2.929], [-4.858, 6.545, -2.929], [-3.239, 9.35, -2.929], [-3.239, 3.74, -2.929], [-1.619, 6.545, -2.929], [3.239, 3.74, -2.929], [0.0, 3.74, -2.929], [-4.858, 8.415, -2.296], [-3.239, 5.61, -2.296], [-1.619, 8.415, -2.296], [-1.619, 2.805, -2.296], [0.0, 5.61, -2.296], [0.0, 0.0, -2.296], [1.619, 2.805, -2.296], [-4.858, 8.415, -0.316], [-3.239, 5.61, -0.316], [-1.619, 8.415, -0.316], [-1.619, 2.805, -0.316], [0.0, 5.61, -0.316], [0.0, 0.0, -0.316], [1.619, 2.805, -0.316], [1.619, 0.935, 0.316], [-4.858, 6.545, 0.316], [-3.239, 9.35, 0.316], [-3.239, 3.74, 0.316], [-1.619, 6.545, 0.316], [3.239, 3.74, 0.316], [0.0, 3.74, 0.316], [1.619, 0.935, 2.296], [-4.858, 6.545, 2.296], [-3.239, 9.35, 2.296], [-3.239, 3.74, 2.296], [-1.619, 6.545, 2.296], [3.239, 3.74, 2.296], [0.0, 3.74, 2.296], [-4.858, 8.415, 2.929], [-3.239, 5.61, 2.929], [-1.619, 8.415, 2.929], [-1.619, 2.805, 2.929], [0.0, 5.61, 2.929], [0.0, 0.0, 2.929], [1.619, 2.805, 2.929], [-4.865, 8.409, 4.89], [-3.232, 5.595, 4.9], [-1.628, 8.398, 4.897], [-1.612, 2.798, 4.913], [0.003, 5.614, 4.899], [-0.023, 0.009, 4.9], [1.634, 2.824, 4.917], [1.616, 0.925, 5.491], [-4.861, 6.532, 5.524], [-3.241, 9.343, 5.526], [-3.241, 3.739, 5.566], [-1.623, 6.535, 5.57], [3.248, 3.751, 5.579], [-0.004, 3.758, 5.527], [-4.895, 6.545, 7.467], [-3.267, 9.36, 7.476], [1.584, 1.004, 7.449], [-1.606, 6.488, 7.531], [-3.228, 3.703, 7.531], [0.071, 3.73, 7.505], [3.199, 3.744, 7.607], [1.624, 2.791, 8.088], [-1.64, 8.389, 8.137], [-4.876, 8.405, 8.112], [-3.284, 5.61, 8.174], [-8.087, 8.401, 8.156], [-1.583, 2.844, 8.169], [0.013, 5.622, 8.241], [-5.22, 8.663, 9.982], [-1.794, 8.349, 10.036], [-3.502, 5.583, 10.06], [-7.658, 8.387, 10.032], [-1.325, 3.18, 10.076], [0.019, 5.203, 10.162], [-3.413, 9.322, 10.626], [-2.18, 6.672, 10.94], [2.033, 4.846, 10.789], [-5.214, 6.448, 11.056], [-0.275, 1.606, 10.983], [0.657, 6.932, 11.13], [2.744, 2.28, 11.418], [1.234, 1.564, 12.094], [3.112, 3.925, 12.101], [-4.065, 9.38, 12.367], [-6.006, 7.765, 12.339], [1.556, 5.701, 12.398], [-4.863, 5.244, 12.568], [-0.832, 4.17, 12.438], [-2.074, 6.835, 12.718], [-8.103, 8.467, 14.018], [1.175, 3.625, 14.044], [-4.204, 7.281, 14.155], [-2.819, 4.807, 14.201], [-1.957, 8.907, 14.155], [-0.255, 5.979, 14.291], [-1.383, 2.375, 14.322], [-5.637, 9.703, 14.468], [-3.651, 9.354, 16.076], [2.979, 3.273, 16.093], [1.593, 5.606, 16.093], [-4.852, 5.237, 15.947], [-6.287, 7.848, 16.087], [0.502, 1.876, 16.116], [-0.781, 4.234, 16.108], [-2.146, 6.844, 15.987], [-4.213, 7.291, 17.796], [-5.649, 9.761, 18.07], [1.048, 3.779, 17.999], [-0.367, 6.235, 17.966], [-1.769, 8.676, 17.865], [-8.071, 8.356, 17.946], [-1.391, 2.398, 17.98], [-2.814, 4.856, 17.798], [-3.601, 9.151, 19.759], [3.066, 3.377, 19.857], [1.641, 5.855, 19.769], [-4.698, 5.418, 19.766], [-6.09, 7.674, 19.768], [0.356, 1.759, 19.896], [-1.076, 4.289, 19.853], [-2.349, 6.83, 19.764]]}}], "notes_on_the_results": {"notes": ["in cell 2 one or more of the contact's atoms have at least four O neighbours, as in their oxide, which the mixed layer's thickness can miss; the barrier is that of this reacted interface", "in cells 1, 2 and 3 the two interfaces together hold much more O than the semiconductor's formula gives, as the search could add and remove atoms; a real contact with less O to draw on could have another barrier", "the relaxation of cell 3 stopped before it had settled, so those values aren't a fully relaxed interface's", "at electron barriers under 0.37 eV the Fermi level is inside r²SCAN's own conduction band, whose electrons may hold the barrier up", "in 1 of its 3 cells the two crystals have mixed, so the interface isn't abrupt: the barrier there is that of the mixed layer found, and not of the contact's own crystal and face, and the interface energy includes the heat of that reaction, as far as this thin cell and short search let it go", "the search could add or remove atoms at the chemical potentials given, as if from a reservoir, and the interface energy includes what that gained; had the two crystals been their only source, with pure elements left over, the same cells would give 1.65 J/m², or less if those elements reacted in turn"]}, "run_times": ["structure search with the learned potential PET-MAD, 6 runs (77 to 185 atoms): 628 to 980 s each on 16 vCPUs (AMD EPYC).", "r²SCAN relaxation in our DFT code, 3 runs (124 to 185 atoms): 452 to 2,088 s each on 16 vCPUs (AMD EPYC, Intel Xeon).", "r²SCAN single point in our DFT code (124 atoms): 1,301 s on 16 vCPUs (Intel Xeon).", "r²SCAN single point in our DFT code, 2 runs (174 to 185 atoms): 232 to 323 s each on 16 vCPUs (Intel Xeon)."]}